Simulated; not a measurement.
{"formula": "TlGeVTe3", "space_group": "P2_1/m", "property": "electric field gradients and quadrupole couplings", "method": {"name": "r²SCAN+rVV10", "program": "dft", "known_error": "In our tests on 74 crystals, none a known magnet or with a U, 83 quadrupole couplings lay typically 10% from the measured ones, but small ones can be far off, and in four salts with nearly degenerate d orbitals Fe's Mössbauer splittings were mostly 1.6 to 3 times too large."}, "notes": ["The gradients are for atoms at rest. Vzz is the tensor's principal value of largest size. A coupling is the size of eQVzz/h, for the isotope's tabulated quadrupole moment Q (Stone, IAEA, INDC(NDS)-0833, 2021). A site's number counts its element's sites in the structure's order.", "Spin–orbit coupling is left out, which can move the gradients at and beside Tl and Te. In our tests it moved some heavy elements' by next to nothing, and Bi's in Bi₂Se₃ by over half.", "We haven't compared a gradient at Tl with measurement, so the known error doesn't cover it.", "The gradients are those of the magnetic state, whose order, uneven filling of the orbitals or slight distortion can give a site a gradient or an asymmetry that the structure's symmetry forbids. Where it makes a site's atoms differ, the largest is given. An NQR line leaves out the hyperfine field of that order, which would split it.", "The remaining notes are on the crystal's structure and ground state.", "r²SCAN+rVV10 can give a metal moments that are too large, or that the real one lacks, and can choose the wrong order."], "caution": "Some of these results are doubtful; see the notes after them.", "structure": {"cell": {"a": 8.649, "b": 4.021, "c": 10.842, "beta": 110.98}, "sites": [["Tl", "2e", 0.2077, 0.25, 0.287], ["Ge", "2e", 0.1209, 0.25, 0.5509], ["V", "2e", 0.6094, 0.25, 0.1313], ["Te", "2e", 0.1439, 0.25, 0.8016], ["Te", "2e", 0.6194, 0.25, 0.8899], ["Te", "2e", 0.6465, 0.25, 0.4092]], "relaxed_in": "r²SCAN+rVV10", "starting_structure": "a calculated one from the Open Quantum Materials Database"}, "values": {"sites": {"Tl": {"Vzz_1e21_V_per_m2": -8.37, "asymmetry": 0.5}, "Ge": {"Vzz_1e21_V_per_m2": -6.58, "asymmetry": 0.05, "isotope": "73Ge", "quadrupole_coupling_size_MHz": 31.2, "highest_NQR_line_MHz": 5.2}, "V": {"Vzz_1e21_V_per_m2": 2.61, "asymmetry": 0.47, "Vzz_axis": "at 21° to its shortest bond (to Te)", "isotope": "51V", "quadrupole_coupling_size_MHz": 3.28, "highest_NQR_line_MHz": 0.686}, "Te1": {"Vzz_1e21_V_per_m2": 29.2, "asymmetry": 0.03}, "Te2": {"Vzz_1e21_V_per_m2": -5.78, "asymmetry": 0.2}, "Te3": {"Vzz_1e21_V_per_m2": -18.7, "asymmetry": 0.48}}}, "ground_state": {"method": "r²SCAN+rVV10", "program": "dft", "energy_above_hull_meV_per_atom": 59, "magnetic_order": "ferromagnetic", "kind_of_order_is_decided_in_this_method": false}, "notes_on_the_results": {"notes": ["By Löwdin's projections, V's d orbitals hold 3.81 electrons, and dxy + dx²−y² − (dxz + dyz)/2 − dz² is +0.15, with z along the axis of Vzz. These counts move charge from anions to cations, so they compare only between sites with like neighbours, and to about 0.03 electron. A positive imbalance makes Vzz more positive, but uneven p orbitals, which aren't counted, often outweigh it.", "At Tl, Ge, Te1, Te2 and Te3, a coarser mesh of k-points may change the gradient by up to a quarter, or by 0.04 × 10²¹ V/m² where it is small.", "The remaining notes are on the crystal's structure and ground state.", "The magnetic order is undecided, since the lowest states are too close to rank with confidence.", "The ground state's bands, in r²SCAN+rVV10, touch or overlap only slightly, and that functional can close a real gap.", "Spin–orbit coupling takes the ground state's density of states at the Fermi level from 0.11 to 0.16 per eV per atom."]}, "run_times": {"this_property": ["r²SCAN+rVV10 single point with electric field gradients, 2 runs (12 atoms, spin-polarised): 92 s (240 k-points) and 2.8 min (540 k-points) on 16 vCPUs (Intel Xeon).", "r²SCAN+rVV10 single point (12 atoms, 264 k-points, spin-polarised): 2.2 min on 16 vCPUs (Intel Xeon).", "Together these used 1.7 vCPU-hours."]}}